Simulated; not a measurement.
{"material": "amorphous SiO₂/largely crystalline HfO₂ with an oxide layer of 75% Zr and 25% B", "family": "dipole layers between amorphous silica and largely crystalline hafnia", "design": {"dopant": "B", "codopant": "Zr", "share": 75}, "added_cations_1e14_per_cm2": {"B": 1.81, "Zr": 5.44}, "method": "Learned potentials made this structure. NEP89 quenched the two films, and PET-MAD relaxed them, and then, with every mass set to 25 u, melted the middle of the stack at 5000 K, held it at 3200 K for 4.5 ps, cooled it to 1400 K in 9 ps and then to 100 K, and relaxed it. r²SCAN at 500 eV (PAW, Γ point, dipole correction) then relaxed it for up to 12 steps, towards 0.12 eV/Å. Atoms tagged 0 stayed where the potentials put them, and those tagged 2 moved as one body. The undoped stacks' and crystalline oxides' values were calculated beforehand in the DFT code, with the same PAW files. A threshold shift is the vacuum step of a blank, which is the same stack with a layer of HfO₂, less this stack's.", "check_against_measurements": "This method missed its check: for six elements, differences between mean shifts were 0.32 V off, where 0.25 was allowed and predicting no change gives 0.44. That supports a large change's direction, and not its size. The other quantities are unchecked. No measured shift was compared for B. No measured shift was compared for Zr.", "limits": "There is no silicon channel, gate metal or fixed charge, and the layer was put at the interface by hand. The potentials have no explicit long-range electrostatics. PET-MAD's energies favour large dipoles more than r²SCAN's do, so it probably exaggerates differences between layers. The slab's free faces can set its gap. The melt's height is fixed by an assumed volume for each oxide, which the added thickness mostly repeats.", "note": "This is one small glass. Its step scatters from glass to glass by 0.6 to 1.2 V, depending on the layer, so only the mean of many is a prediction. A state's shares are as the DFT code divides it among the atoms, and another division would give other shares.", "zero_of_the_shifts": "The blank only adds HfO₂ to HfO₂, which should shift nothing, yet its vacuum step lies 0.26 ± 0.05 V from that of the stack with no layer, for an unknown cause. So the zero of these shifts is unsure by about that much, and those from the blank were mostly more negative than the measured ones. This layer's mean shift is negative from the blank and positive from the stack with no layer, so the calculation doesn't show which way it moves a threshold.", "threshold_shift_of_all_cells_V": {"mean": -0.106, "standard_error": 0.074, "cells": 128, "mean_from_the_stack_with_no_layer": 0.158}, "r2SCAN": {"vacuum_step_hafnia_less_silica_eV": -1.9, "slab_gap_eV": 4.269, "highest_filled_state_shares": {"O": 0.96, "Si": 0.04, "Hf": 0.0, "Zr": 0.0, "B": 0.0}, "lowest_empty_state_shares": {"O": 0.35, "Si": 0.0, "Hf": 0.18, "Zr": 0.46, "B": 0.01}, "threshold_shift_V": 0.611, "largest_force_left_eV_per_angstrom": 0.393, "dopants": {"B": {"effective_coordination_number": 2.96, "oxygen_bond_angstrom": 1.386, "share_of_its_oxygens_on_Si": 0.0, "share_of_its_oxygens_on_Hf": 0.5}, "Zr": {"effective_coordination_number": 4.82, "oxygen_bond_angstrom": 2.045, "share_of_its_oxygens_on_Si": 0.26, "share_of_its_oxygens_on_Hf": 0.63}}, "Si_O_Si_bridges": 44, "oxygens_on_one_Si": 8, "O_O_bonds": 0}, "structure_from_the_learned_potentials": {"cell_angstrom": [10.5, 10.5, 29.0], "elements": "O O O Si O Si Si Si Si O O O Si O O Si O O Si O Si O O Si O Si O Si O Si O O O O O Si O O Si O Si O O O O O O Si O O O O O O O Si O Si Si Si Si O Si O O O O O Si O O O O Hf O Hf Hf O O O O O O O O O Hf Hf O O O Hf O Hf O O O O Hf O Hf O O O Hf O Hf Hf O O O O Hf Hf Hf O Hf Hf O Hf O O O Hf Hf Hf O O O Hf O Hf O O O O O O O O Hf O O O O Zr B O Zr O Zr O O O O Zr O O B O O O O Zr O O Zr", "tags": "10100111100101111100001100001000111111010101001000010001111010110101010022122122122221112121112222212211211121221221111211112212122111212111122211111111111111111111111", "positions_angstrom": [[1.602, 4.289, 10.533], [8.64, 5.703, 7.48], [2.072, 9.652, 9.147], [5.654, 4.928, 6.671], [6.681, 10.021, 8.78], [6.086, 0.994, 9.082], [1.103, 4.198, 12.082], [8.503, 4.664, 15.009], [1.926, 5.199, 9.279], [6.353, 4.644, 8.117], [8.553, 8.902, 7.362], [10.105, 4.934, 12.051], [1.719, 0.686, 8.461], [8.04, 0.761, 11.873], [7.836, 3.534, 11.945], [9.151, 10.139, 11.398], [3.737, 1.719, 13.575], [0.14, 0.175, 11.724], [2.967, 1.622, 5.892], [2.766, 3.223, 5.581], [8.082, 9.222, 8.86], [2.188, 3.916, 7.95], [7.789, 7.834, 9.645], [0.473, 1.629, 11.044], [8.873, 7.211, 5.333], [7.969, 4.474, 8.327], [9.904, 9.843, 5.321], [2.728, 4.519, 6.535], [7.739, 6.274, 11.693], [0.227, 0.651, 5.862], [0.451, 7.987, 6.703], [4.494, 1.259, 5.399], [3.872, 6.506, 18.216], [9.129, 10.054, 9.756], [8.541, 4.678, 9.803], [2.833, 8.154, 9.351], [1.474, 1.565, 9.782], [6.216, 8.719, 11.545], [8.563, 2.838, 5.939], [4.92, 10.03, 14.556], [8.208, 5.837, 5.91], [7.037, 2.093, 9.818], [2.876, 1.287, 7.486], [2.259, 10.071, 14.264], [8.455, 3.114, 7.553], [5.592, 3.574, 5.805], [8.858, 3.106, 14.944], [9.53, 8.482, 6.149], [0.432, 0.506, 7.478], [6.58, 5.996, 5.862], [1.726, 0.815, 5.2], [2.627, 6.578, 10.035], [4.114, 5.325, 6.796], [0.811, 6.047, 8.489], [7.326, 1.817, 5.524], [7.56, 7.822, 11.257], [5.025, 0.533, 10.236], [3.665, 0.08, 13.637], [4.907, 9.563, 10.99], [1.43, 6.865, 7.237], [8.076, 2.182, 11.063], [1.761, 5.754, 6.086], [8.582, 4.907, 11.415], [9.586, 2.251, 10.463], [8.563, 4.352, 5.254], [3.89, 9.879, 12.195], [5.712, 1.647, 7.638], [4.266, 8.522, 9.944], [5.797, 2.002, 6.067], [8.764, 8.686, 11.978], [2.737, 7.598, 7.867], [9.898, 2.016, 5.558], [8.154, 3.008, 21.986], [9.628, 10.007, 23.371], [9.186, 6.516, 17.991], [9.63, 3.007, 23.371], [1.79, 8.257, 22.268], [4.231, 1.185, 19.77], [0.424, 4.755, 23.739], [2.904, 6.507, 21.983], [6.689, 4.747, 20.126], [5.624, 6.509, 21.789], [8.482, 1.258, 23.8], [3.231, 4.757, 23.797], [8.152, 6.51, 21.987], [4.119, 4.819, 20.0], [5.079, 3.085, 19.742], [10.442, 6.492, 19.748], [0.423, 8.258, 23.742], [5.038, 3.533, 15.799], [5.623, 10.007, 21.79], [5.36, 9.951, 19.739], [10.006, 5.295, 15.166], [0.088, 2.982, 19.55], [0.377, 3.006, 21.783], [5.672, 1.257, 23.746], [2.906, 3.007, 21.983], [8.483, 8.259, 23.8], [4.377, 3.006, 23.373], [6.741, 1.315, 20.037], [7.041, 1.258, 22.275], [3.23, 1.258, 23.796], [3.426, 3.079, 18.335], [1.505, 8.383, 20.17], [7.042, 4.758, 22.273], [9.099, 10.028, 18.12], [5.306, 6.477, 19.718], [0.095, 10.051, 19.649], [0.374, 10.006, 21.784], [6.128, 3.462, 18.005], [0.375, 6.508, 21.784], [8.484, 4.76, 23.799], [7.965, 8.274, 18.272], [7.039, 8.259, 22.276], [1.793, 4.756, 22.268], [4.236, 8.24, 20.059], [2.587, 4.882, 18.371], [2.72, 1.154, 18.315], [1.528, 1.175, 20.156], [4.374, 10.007, 23.374], [0.887, 1.976, 17.954], [0.666, 4.397, 17.568], [1.46, 4.691, 20.085], [7.917, 4.783, 18.46], [1.792, 1.258, 22.267], [9.628, 6.508, 23.371], [9.395, 4.72, 19.88], [5.672, 4.757, 23.744], [1.324, 6.716, 18.312], [4.375, 6.506, 23.374], [5.627, 3.006, 21.789], [10.453, 2.76, 16.204], [8.902, 2.938, 17.992], [6.581, 6.456, 18.105], [3.23, 8.257, 23.795], [6.791, 8.261, 20.032], [0.423, 1.258, 23.739], [1.692, 2.899, 15.354], [1.453, 9.86, 17.974], [9.432, 1.285, 19.905], [7.955, 1.16, 18.435], [2.902, 10.008, 21.984], [8.152, 10.008, 21.987], [5.671, 8.257, 23.748], [3.579, 1.075, 16.474], [6.49, 6.502, 15.836], [5.831, 2.932, 16.7], [6.439, 1.66, 16.619], [3.278, 3.391, 14.511], [2.577, 5.546, 16.082], [0.558, 6.406, 16.377], [7.699, 4.863, 16.455], [4.553, 6.783, 15.465], [4.081, 9.76, 18.066], [2.537, 7.878, 16.303], [2.776, 8.226, 18.567], [0.944, 2.579, 12.256], [9.476, 8.266, 19.832], [3.292, 6.756, 15.946], [7.24, 8.215, 16.308], [2.255, 4.583, 13.149], [6.587, 10.024, 18.1], [7.478, 5.663, 14.247], [5.205, 10.498, 16.405], [10.425, 8.181, 15.792], [10.358, 0.809, 15.806], [1.051, 9.79, 15.799]]}, "structure_after_r2SCAN": {"cell_angstrom": [10.5, 10.5, 29.0], "elements": "O O O Si O Si Si Si Si O O O Si O O Si O O Si O Si O O Si O Si O Si O Si O O O O O Si O O Si O Si O O O O O O Si O O O O O O O Si O Si Si Si Si O Si O O O O O Si O O O O Hf O Hf Hf O O O O O O O O O Hf Hf O O O Hf O Hf O O O O Hf O Hf O O O Hf O Hf Hf O O O O Hf Hf Hf O Hf Hf O Hf O O O Hf Hf Hf O O O Hf O Hf O O O O O O O O Hf O O O O Zr B O Zr O Zr O O O O Zr O O B O O O O Zr O O Zr", "tags": "10100111100101111100001100001000111111010101001000010001111010110101010022122122122221112121112222212211211121221221111211112212122111212111122211111111111111111111111", "positions_angstrom": [[1.536, 4.307, 10.499], [8.64, 5.703, 7.48], [2.086, 9.655, 9.162], [5.654, 4.928, 6.671], [6.681, 10.021, 8.78], [6.055, 0.98, 9.089], [0.97, 4.276, 12.011], [7.371, 4.179, 14.934], [1.936, 5.201, 9.257], [6.353, 4.644, 8.117], [8.553, 8.902, 7.362], [10.008, 5.005, 11.998], [1.719, 0.686, 8.461], [8.025, 0.782, 11.883], [7.785, 3.546, 11.969], [9.122, 10.151, 11.412], [3.018, 1.236, 13.528], [0.107, 0.215, 11.719], [2.967, 1.622, 5.892], [2.766, 3.223, 5.581], [8.082, 9.222, 8.86], [2.188, 3.916, 7.95], [7.774, 7.85, 9.688], [0.428, 1.654, 11.02], [8.873, 7.211, 5.333], [7.969, 4.474, 8.327], [9.904, 9.843, 5.321], [2.728, 4.519, 6.535], [7.651, 6.302, 11.792], [0.227, 0.651, 5.862], [0.451, 7.987, 6.703], [4.494, 1.259, 5.399], [2.693, 6.15, 18.234], [9.118, 10.055, 9.771], [8.452, 4.71, 9.826], [2.85, 8.147, 9.339], [1.445, 1.574, 9.778], [6.151, 8.725, 11.582], [8.563, 2.838, 5.939], [4.128, 9.57, 14.586], [8.208, 5.837, 5.91], [6.982, 2.091, 9.843], [2.876, 1.287, 7.486], [1.606, 9.506, 13.89], [8.455, 3.114, 7.553], [5.592, 3.574, 5.805], [7.86, 2.654, 14.994], [9.53, 8.482, 6.149], [0.432, 0.506, 7.478], [6.58, 5.996, 5.862], [1.726, 0.815, 5.2], [2.636, 6.574, 10.028], [4.114, 5.325, 6.796], [0.811, 6.047, 8.489], [7.326, 1.817, 5.524], [7.509, 7.848, 11.296], [4.993, 0.499, 10.253], [3.048, -0.387, 13.468], [4.839, 9.506, 10.951], [1.43, 6.865, 7.237], [8.032, 2.196, 11.071], [1.761, 5.754, 6.086], [8.476, 4.943, 11.428], [9.543, 2.295, 10.463], [8.563, 4.352, 5.254], [3.653, 9.636, 12.042], [5.712, 1.647, 7.638], [4.334, 8.489, 9.813], [5.797, 2.002, 6.067], [8.717, 8.711, 12.012], [2.737, 7.598, 7.867], [9.898, 2.016, 5.558], [6.912, 2.62, 21.994], [8.386, 9.619, 23.378], [8.051, 6.12, 17.95], [8.388, 2.62, 23.379], [0.549, 7.869, 22.275], [3.004, 0.905, 19.903], [-0.818, 4.368, 23.746], [1.662, 6.119, 21.991], [5.485, 4.363, 20.128], [4.383, 6.121, 21.797], [7.241, 0.871, 23.807], [1.99, 4.37, 23.805], [6.91, 6.123, 21.995], [2.895, 4.451, 19.985], [3.86, 2.75, 19.741], [9.291, 6.124, 19.722], [-0.819, 7.87, 23.749], [3.908, 3.12, 15.78], [4.382, 9.62, 21.798], [4.171, 9.601, 19.786], [8.758, 5.038, 14.926], [-1.186, 2.559, 19.563], [-0.865, 2.619, 21.791], [4.43, 0.869, 23.754], [1.664, 2.62, 21.99], [7.241, 7.872, 23.807], [3.136, 2.618, 23.381], [5.534, 0.856, 20.024], [5.799, 0.871, 22.282], [1.988, 0.87, 23.804], [2.255, 2.705, 18.235], [0.257, 7.949, 20.199], [5.8, 4.37, 22.281], [7.877, 9.642, 18.077], [4.119, 6.11, 19.709], [-1.131, 9.629, 19.615], [-0.867, 9.618, 21.792], [4.934, 3.128, 17.993], [-0.867, 6.12, 21.792], [7.242, 4.372, 23.806], [6.762, 7.857, 18.243], [5.797, 7.871, 22.284], [0.551, 4.368, 22.275], [3.03, 7.858, 20.087], [1.384, 4.54, 18.29], [1.496, 0.794, 18.423], [0.282, 0.823, 20.152], [3.133, 9.619, 23.382], [-0.321, 1.664, 17.934], [-0.439, 4.069, 17.35], [0.249, 4.306, 20.009], [6.735, 4.385, 18.437], [0.55, 0.87, 22.275], [8.386, 6.12, 23.378], [8.209, 4.354, 19.85], [4.43, 4.369, 23.751], [0.142, 6.394, 18.268], [3.133, 6.118, 23.381], [4.385, 2.619, 21.797], [9.595, 2.35, 16.045], [7.657, 2.533, 18.078], [5.42, 6.077, 18.086], [1.988, 7.87, 23.803], [5.57, 7.868, 20.057], [-0.819, 0.87, 23.746], [0.766, 2.818, 15.16], [0.256, 9.504, 18.067], [8.206, 0.852, 19.903], [6.73, 0.749, 18.421], [1.661, 9.62, 21.991], [6.91, 9.621, 21.994], [4.429, 7.87, 23.756], [2.114, 0.376, 16.378], [5.413, 6.051, 15.737], [4.588, 2.507, 16.765], [5.024, 1.175, 16.782], [2.445, 2.957, 14.296], [1.316, 5.69, 16.09], [-0.758, 6.02, 16.316], [6.627, 4.444, 16.412], [3.51, 6.347, 15.428], [2.796, 9.582, 18.32], [2.093, 7.999, 16.397], [1.594, 7.893, 18.616], [0.879, 2.635, 12.24], [8.246, 7.863, 19.793], [2.301, 6.666, 15.966], [6.316, 7.679, 16.245], [2.034, 4.614, 13.159], [5.326, 9.499, 18.053], [6.217, 5.021, 14.146], [3.876, 9.934, 16.463], [9.882, 7.861, 15.709], [9.734, 0.459, 15.552], [0.509, 9.498, 15.568]]}, "run_times": ["melt and quench of 2 cells with the learned potential PET-MAD, 64 runs (167 atoms): 2,121 to 6,222 s each on 4 vCPUs (AMD EPYC, Intel Xeon).", "r²SCAN relaxation, 128 runs (167 atoms): 126 to 1,137 s each on 16 vCPUs (AMD EPYC, Intel Xeon).", "HSE06 single point, 4 runs (167 atoms): 639 to 1,405 s each on 16 vCPUs (AMD EPYC, Intel Xeon)."]}